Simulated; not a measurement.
{"formula": "ZnAl2O4", "space_group": "Fd-3m", "property": "surface energy and band edges", "of": {"face": "(1 1 0)", "terminations": ["O, with Al at 0.16 Å beneath it as cut", "ZnAlO2, with O at 1.27 Å beneath it as cut"]}, "method": {"name": "r²SCAN on a slab", "program": "dft"}, "notes": ["The cut breaks 17.3 Al–O (1.91 Å) and 4.3 Zn–O (1.95 Å) bonds per nm², for the two new faces together.", "The slab's two sides differ, so its energy and stress are their means, and any pair of numbers is in the order of the terminations.", "The slab is bare and stoichiometric. A learned potential (PET-OMat) chose its cut.", "The remaining notes are on the crystal's structure and ground state.", "The gap in r²SCAN is typically 20 to 30% too narrow, by our tests."], "caution": "Some of these results are doubtful; see the notes after them.", "structure": {"origin_choice": 2, "cell": {"a": 8.079}, "sites": [["Zn", "8a", 0.125, 0.125, 0.125], ["Al", "16d", 0.5, 0.5, 0.5], ["O", "32e", 0.2641, 0.2641, 0.2641]], "relaxed_in": "r²SCAN", "starting_structure": "a measured one from the Crystallography Open Database", "slab": {"atoms": 84, "thickness_A": 17.1, "surface_cell": {"a": 5.71, "b": 8.08, "gamma": 90.0}}}, "values": {"mean_surface_energy_J_per_m2": null, "ionisation_energy_eV": null, "electron_affinity_eV": null}, "ground_state": {"method": "r²SCAN", "program": "dft", "energy_above_hull_meV_per_atom": 0, "magnetic_order": "none"}, "notes_on_the_results": {"notes": ["As cut, the slab has an electric field inside, from a polar cut or from charge that passes between its sides, and it wasn't relaxed. Another termination of this face needn't have one. Such a field tilts a slab's levels, and makes its energy depend on its thickness. So its figures are unreliable, and none is given as a value."], "on_the_method": {"known_error": "None applies, since it gives no value."}}, "run_times": {"this_property": ["The learned potential PET-OMat, screening and relaxations of candidate slabs, 4 runs (at most 128 atoms): from 46 s (1 face) to 5.2 min (7 faces) on 16 vCPUs, summing to 16 min.", "r²SCAN relaxation in a fixed cell, 6 runs (cell with vacuum): from 3.5 min (84 atoms, 4 k-points, 6 steps) to 26 min (112 atoms, 4 k-points, 18 steps) on 16 vCPUs, summing to 55 min.", "r²SCAN single point, 13 runs (cell with vacuum): from 15 s (84 atoms, 4 k-points) to 10 min (112 atoms, 60 k-points) on 16 vCPUs, summing to 50 min.", "r²SCAN single point, 7 runs: from 8 s (14 atoms, 108 k-points) to 2.5 min (14 atoms, 1,610 k-points) on 4 vCPUs, summing to 6.0 min.", "r²SCAN single point with band energies, 3 runs (cell with vacuum): from 5.6 min (140 atoms, 15 k-points, bands at 18 k-points) to 11 min (168 atoms, 6 k-points, bands at 17 k-points) on 16 vCPUs, summing to 22 min.", "r²SCAN single point with band energies (14 atoms, 4×4×4 k-mesh, bands at 1 k-point): 3 s on 4 vCPUs (Intel Xeon).", "HSE06 single point, 3 runs: from 10 s (14 atoms, 4×4×4 k-mesh) to 47 min (84 atoms, 6 k-points, cell with vacuum) on 16 vCPUs, summing to 56 min.", "HSE06 single point (112 atoms, 4 k-points, cell with vacuum): 22 min on 32 vCPUs (AMD EPYC).", "Together these used 65 vCPU-hours.", "These runs were for 5 cuts of its faces together."]}}